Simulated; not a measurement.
{"formula": "BaCaMgAsP", "space_group": "Cmc2_1", "property": "quasiparticle band gap", "method": {"name": "G₀W₀ from r²SCAN, without phonons or spin–orbit coupling, but for the values that name the coupling", "program": "dft", "known_error": "In our tests on 44 semiconductors without heavy atoms, none an oxide, G₀W₀ from r²SCAN missed the measured band gap by 0.15 eV on average, and was more often too wide."}, "notes": ["For the gap with spin–orbit coupling, each band edge is moved as the coupling moves it in r²SCAN.", "The DFT code gives the quasiparticle levels, and our own scripts extrapolate them in plane waves and k-points and interpolate them onto a denser mesh of k-points.", "Coordinates of k are in the reciprocal axes of the conventional cell."], "structure": {"cell": {"a": 4.394, "b": 17.381, "c": 7.118}, "sites": [["Ba", "4a", 0, 0.2018, 0], ["Ca", "4a", 0, 0.0287, 0.309], ["Mg", "4a", 0, 0.4066, 0.1412], ["As", "4a", 0, 0.4443, 0.5171], ["P", "4a", 0, 0.1613, 0.5511]], "relaxed_in": "r²SCAN+rVV10", "starting_structure": "a calculated one from the Open Quantum Materials Database"}, "values": {"band_gap_eV": 1.71, "gap_type": "indirect", "valence_top_at": "Γ", "conduction_bottom_at": "zone-boundary point k = (0, 1, 0)", "least_direct_gap_eV": 1.9, "least_direct_gap_at": "zone-boundary point k = (0, 1, 0)", "numerical_error_eV": 0.06, "quasiparticle_weight_at_valence_top": 0.76, "quasiparticle_weight_at_conduction_bottom": 0.78, "gap_between_the_same_states_in_r²SCAN_eV": 1.05, "gap_between_the_same_states_with_bare_exchange_eV": 6.1, "band_gap_with_spin_orbit_eV": 1.69, "least_direct_gap_with_spin_orbit_eV": 1.9}, "ground_state": {"method": "r²SCAN+rVV10", "program": "dft", "energy_above_hull_meV_per_atom": 4, "band_gap_eV": 1.03, "magnetic_order": "none"}, "notes_on_the_results": {"notes": ["G₀W₀ starts from r²SCAN without rVV10, whose gap on this structure is 1.05 eV.", "On 80 k-points, with the screening and the empty bands cut off at 100 eV, G₀W₀'s gap is an unconverged 1.57 eV. Extrapolating the mesh, from 36 and 80 points, changes that by +0.01 eV. Extrapolating the basis, by runs with harder PAW files and cutoffs of up to 260 eV on a coarser mesh, and by a remainder that is fitted to higher cutoffs in small cells, changes it by +0.13 eV. The numerical error is about ±0.06 eV, mostly from the basis.", "Spin–orbit coupling changes r²SCAN's gap by under 0.02 eV."]}, "run_times": {"this_property": ["G₀W₀@r²SCAN quasiparticle energies with their ground state, 2 runs (10 atoms): 29 s (36 k-points, 667 bands, 100 eV screening cutoff) and 70 s (4 k-points, 2,637 bands, 260 eV screening cutoff) on 16 vCPUs.", "G₀W₀@r²SCAN quasiparticle energies with their ground state (10 atoms, 80 k-points, 667 bands, 100 eV screening cutoff): 2.5 min on 60 vCPUs (Intel Xeon).", "G₀W₀@r²SCAN quasiparticle energies with their ground state, 3 runs (10 atoms, 4 k-points): from 14 s (667 bands, 100 eV screening cutoff) to 51 s (1,358 bands, 165 eV screening cutoff) on 4 vCPUs (Intel Xeon), summing to 87 s.", "r²SCAN+rVV10 single point with band energies, 2 runs (10 atoms, 40 k-points): 13 s (bands at 1 k-point) and 33 s (bands at 25 k-points) on 4 vCPUs (Intel Xeon).", "r²SCAN single point, 2 runs (10 atoms): 15 s (40 k-points) and 27 s (162 k-points) on 4 vCPUs (AMD EPYC).", "r²SCAN single point with band energies, 2 runs (10 atoms, 40 k-points): 12 s (bands at 8 k-points) and 29 s (bands at 63 k-points) on 4 vCPUs (AMD EPYC).", "r²SCAN+SOC single point with band energies (10 atoms, 40 k-points, with a search for the band edges over many further k-points): 20 s on 16 vCPUs (Intel Xeon).", "r²SCAN single point with band energies (10 atoms, 40 k-points, bands at 1 k-point): 9 s on 4 vCPUs (Intel Xeon).", "Together these used 3.2 vCPU-hours."]}}